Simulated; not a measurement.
{"formula": "SrO", "space_group": "P6_3/mmc", "property": "elastic stiffness", "method": {"name": "r²SCAN, from the stresses under strains of about 1% with the atoms relaxed, at 0 K", "program": "dft", "known_error": "In our tests of r²SCAN on semiconductors and insulators without moments, the bulk modulus was typically 6% from the measured one (167 crystals), and the shear modulus 4%, mostly too high (57)."}, "notes": ["The constants are the independent ones, in Voigt's notation, with x along a and y in the plane of a and b.", "The first three moduli are a polycrystal's, as Hill's means of Reuss's and Voigt's bounds, and they give the sound speeds and the Debye temperature. The hydrostatic bulk modulus is a single crystal's, in the limit of zero pressure. The minimum conductivity is Cahill's estimate of what vibrations alone would carry in the same solid fully disordered, at high temperature, and isn't the crystal's.", "An elastically stable crystal can still have unstable vibrations.", "The remaining notes are on the crystal's structure and ground state.", "The gap in r²SCAN is typically 20 to 30% too narrow, by our tests."], "caution": "Some of these results are doubtful; see the notes after them.", "structure": {"cell": {"a": 4.27, "c": 5.145}, "sites": [["Sr", "2c", "1/3", "2/3", 0.25], ["O", "2d", "1/3", "2/3", 0.75]], "relaxed_in": "r²SCAN", "starting_structure": "a calculated one from the Open Quantum Materials Database"}, "values": {"bulk_modulus_GPa": 75.3, "shear_modulus_GPa": 25.8, "young_modulus_GPa": 69.6, "poisson_ratio": 0.35, "elastically_stable": true, "elastic_constants_GPa": {"C11": 98.3, "C12": 78.8, "C13": 40.9, "C33": 162, "C44": 44.6}, "density_g_per_cm3": 4.24, "hydrostatic_bulk_modulus_GPa": 75.0, "bulk_modulus_bounds_GPa": [75.0, 75.5], "shear_modulus_bounds_GPa": [18.7, 33.0], "universal_anisotropy_index": 3.8, "bulk_over_shear_modulus": 2.91, "young_moduli_along_x_y_z_GPa": [34.7, 34.7, 143], "linear_compressibilities_along_x_y_z_per_TPa": [4.78, 4.78, 3.77], "longitudinal_sound_speed_km_per_s": 5.09, "transverse_sound_speed_km_per_s": 2.47, "mean_sound_speed_km_per_s": 2.78, "debye_temperature_K": 303, "minimum_lattice_thermal_conductivity_W_per_m_K": 0.75}, "measured": ["Measured on SrO (rock salt, Fm-3m): Debye temperature 446 K (calorimetric, from very high temperature heat capacity).", "Measured on SrO (rock salt, Fm-3m): Debye temperature 438.1 K (298 K, from elastic constants, Hill average of single-crystal elastic constants, ultrasonic pulse).", "Measured on SrO (rock salt, Fm-3m): Debye temperature 437.8 K (298 K, from elastic constants, Hill average of single-crystal elastic constants, ultrasonic pulse).", "Measured on SrO (Fm-3m): Poisson's ratio 0.21.", "Measured on SrO (phase not stated): Poisson's ratio 0.208 (80 K, Hill average of single-crystal elastic constants).", "Measured on SrO (rock salt, Fm-3m): Poisson's ratio 0.212 (single crystal, 300 K, Hill average from single-crystal constants, ultrasonic pulse).", "Measured on SrO (cubic, Fm-3m): Young's modulus 143 GPa (polycrystal, 293 K, isotropic average from single-crystal data).", "Measured on SrO (Fm-3m): Young's modulus 142.3 GPa (300 K, Hill average of single-crystal elastic constants).", "Measured on SrO (Fm-3m): bulk modulus 89 GPa.", "Measured on SrO (Fm-3m): bulk modulus 84.4 GPa (240 K, from single-crystal elastic constants).", "Measured on SrO (halite, Fm-3m): bulk modulus 91 GPa (298 K, isothermal).", "Measured on SrO (Fm-3m): density 5.02 g/cm³.", "Measured on SrO (rock salt, Fm-3m): density 4.99 g/cm³ (300 K, X-ray density).", "Measured on SrO (rock salt, Fm-3m): density 5.009 g/cm³ (polycrystal).", "Measured on SrO (rock salt, Fm-3m): longitudinal speed of sound 5.771 km/s (single crystal, 298 K, Hill average from single-crystal constants, ultrasonic pulse).", "Measured on SrO (Fm-3m): longitudinal speed of sound 5.674 km/s (300 K, Hill average of single-crystal elastic constants).", "Measured on SrO (phase not stated): longitudinal speed of sound 5.899 km/s (80 K, Hill average of single-crystal elastic constants).", "Measured on SrO (rocksalt, Fm-3m): shear modulus 59 GPa.", "Measured on SrO (Fm-3m): shear modulus 58.7 GPa.", "Measured on SrO (Fm-3m): transverse speed of sound 3.49 km/s (240 K, Hill average of single-crystal elastic constants).", "Measured on SrO (Fm-3m): transverse speed of sound 3.43 km/s (300 K, Hill average of single-crystal elastic constants).", "Measured on SrO (phase not stated): transverse speed of sound 3.548 km/s (160 K, Hill average of single-crystal elastic constants)."], "ground_state": {"method": "r²SCAN", "program": "dft", "energy_above_hull_meV_per_atom": 86, "magnetic_order": "none"}, "notes_on_the_results": {"notes": ["The crystal is so anisotropic that its polycrystal's shear modulus, and what follows from that, is only a rough guide.", "The remaining notes are on the crystal's structure and ground state.", "The crystal lies 86 meV per atom above another structure of this formula, a measured one (COD 7200689) in space group Fm-3m."]}, "run_times": {"this_property": ["r²SCAN relaxation in a fixed cell for the elastic constants, 4 runs (4 atoms, 294 k-points): from 7 s (1 step) to 14 s (4 steps) on 4 vCPUs (AMD EPYC), summing to 43 s."]}}